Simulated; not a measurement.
{"formula": "Rh2GeAs", "space_group": "Pmn2_1", "property": "electric field gradients and quadrupole couplings", "method": {"name": "r²SCAN", "program": "dft", "known_error": "In our tests on 74 crystals, 83 quadrupole couplings of various elements lay typically 10% from the measured ones, and within 25% four times in five, though small ones can be far off."}, "notes": ["The gradients are for atoms at rest. Vzz is the tensor's principal value of largest size. A coupling is the size of eQVzz/h, for the isotope's tabulated quadrupole moment Q (Stone, IAEA, INDC(NDS)-0833, 2021). A site's number counts its element's sites in the structure's order."], "caution": "Some of these results are doubtful; see the notes after them.", "structure": {"cell": {"a": 3.575, "b": 5.554, "c": 6.177}, "sites": [["Rh", "2a", 0, 0.2484, 0], ["Rh", "2a", 0, 0.7533, 0.0989], ["Ge", "2a", 0, 0.5531, 0.7139], ["As", "2a", 0, 0.0645, 0.3772]], "relaxed_in": "r²SCAN", "starting_structure": "a calculated one from the Open Quantum Materials Database"}, "values": {"sites": {"Rh1": {"Vzz_1e21_V_per_m2": -2.43, "asymmetry": 0.89}, "Rh2": {"Vzz_1e21_V_per_m2": 3.83, "asymmetry": 0.42}, "Ge": {"Vzz_1e21_V_per_m2": 8.94, "asymmetry": 0.89, "isotope": "73Ge", "quadrupole_coupling_size_MHz": 42.4, "highest_NQR_line_MHz": 6.58}, "As": {"Vzz_1e21_V_per_m2": -8.65, "asymmetry": 0.73, "Vzz_axis": "at 12° to its shortest bond (to Rh)", "isotope": "75As", "quadrupole_coupling_size_MHz": 65.1, "highest_NQR_line_MHz": 35.3}}}, "ground_state": {"method": "r²SCAN", "program": "dft", "energy_above_hull_meV_per_atom": 0, "magnetic_order": "none"}, "notes_on_the_results": {"notes": ["By Löwdin's projections, As's p orbital along the axis of Vzz holds 1.19 electrons, and the two across it 1.09 each on average. These counts move charge from anions to cations, so they compare only between sites with like neighbours, and to about 0.03 electron. In our tests an imbalance of under 0.2 electron followed the gradient poorly.", "At Rh1, Rh2 and Ge, a coarser mesh of k-points may change the gradient by up to a quarter, or by 0.04 × 10²¹ V/m² where it is small.", "Where the asymmetry is near 1, Vzz's sign and axis say little."]}, "run_times": {"this_property": ["r²SCAN single point with electric field gradients, 2 runs (8 atoms): 21 s (1,456 k-points) and 47 s (3,300 k-points) on 16 vCPUs (AMD EPYC).", "r²SCAN single point (8 atoms, 672 k-points): 63 s on 4 vCPUs (AMD EPYC).", "Together these used 22 vCPU-minutes."]}}